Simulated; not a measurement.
{"formula": "K2MoH7", "space_group": "C2/c", "property": "orbital make-up of the electronic states", "method": {"name": "r²SCAN, with Löwdin's projections of the states", "program": "our DFT code", "known_error": "In our tests on 61 crystals, our DFT code and VASP agreed within 0.05 eV on a centre and 1 point on a share nine times in ten, but another choice of orbitals often changes a share by 10 to 60% of itself, and typically moves a centre by 0.1 eV, or by 0.3 for an early metal's d and 0.7 for a metal's p."}, "notes": ["Our DFT code projects the states on free atoms' orbitals, made orthogonal by Löwdin's method, and our own script averages over energy, so counts and shares are approximate.", "A shell's centre is the mean energy of the middle 80% of its filled states, over all its element's atoms, and its marks are the means around their 10% and 90% points. Its count includes its share of the bonds, so a formally empty shell has one too.", "Energies are from the valence-band top, and states are counted down to −12 eV, or −17 for K 3p and Mo 4d. A shell may have gaps between its marks, so its centre is a mean and needn't be a level. Weight in a distant band can pull a mark far out, and the centre too.", "The shares of the highest filled and the lowest empty state are means over any states that are degenerate with them. Those within 0.3 eV can differ, since a flatter band nearby can outweigh that state.", "The rest of the states lies in shells that aren't named, such as most elements' outer s, or in no orbital, as between the atoms. Most metals' empty p shells aren't projected on, so their neighbours' counts and shares take in part of that weight.", "The remaining notes are on the crystal's structure and ground state.", "r²SCAN can choose the wrong magnetic order, or give one to a crystal that really has none."], "caution": "The crystal's structure or ground state is in some doubt; see the notes after the results.", "values": {"filled_shells": {"K 3p": {"electrons_per_atom": 6.0, "centre_eV": -14.46, "lower_mark_eV": -14.8, "upper_mark_eV": -14.2}, "Mo 4d": {"electrons_per_atom": 5.3, "centre_eV": -3.19, "lower_mark_eV": -4.6, "upper_mark_eV": -0.3}, "H 1s": {"electrons_per_atom": 1.2, "centre_eV": -3.76, "lower_mark_eV": -6.1, "upper_mark_eV": -2.3}}, "shares_within_0.3_eV_of_the_valence_band_top_percent": {"Mo 4d": 93, "H 1s": 5, "the rest": 2}, "shares_within_0.3_eV_of_the_conduction_band_bottom_percent": {"Mo 4d": 90, "H 1s": 6, "the rest": 4}, "shares_of_the_highest_filled_state_percent": {"Mo 4d": 96, "H 1s": 3, "the rest": 1}, "shares_of_the_lowest_empty_state_percent": {"Mo 4d": 89, "H 1s": 6, "the rest": 4}, "other_spins_edge_below_the_valence_band_top_eV": 1.71, "other_spins_edge_above_the_conduction_band_bottom_eV": 1.51, "top_and_bottom_have_opposite_spins": true}, "structure": {"cell": {"a": 12.434, "b": 6.228, "c": 6.661, "beta": 121.55}, "sites": [["K", "8f", 0.1699, 0.022, 0.1459], ["Mo", "4e", 0, 0.4844, 0.25], ["H", "4e", 0, 0.2005, 0.25], ["H", "8f", 0.0614, 0.4004, 0.0513], ["H", "8f", 0.1027, 0.2967, 0.8012], ["H", "8f", 0.1537, 0.3807, 0.4282]], "relaxed_in": "r²SCAN", "starting_structure": "a calculated one from the Alexandria database"}, "ground_state": {"method": "r²SCAN", "program": "our DFT code", "energy_above_hull_meV_per_atom": 4, "magnetic_order": "ferromagnetic", "kind_of_order_is_decided_in_this_method": false}, "notes_on_the_results": {"notes": ["The highest energy at which K 3p holds most of the states is −14.11 eV, and the next band begins 6.10 eV above that.", "The remaining notes are on the crystal's structure and ground state.", "The magnetic order is undecided, since the lowest states are too close to rank with confidence.", "Without a U, the gap in r²SCAN of a compound with moments on an open d shell can be several times too narrow."]}, "run_times": {"this_property": ["Our DFT code, r²SCAN single point with density of states (20 atoms, 180 k-points, 1,210-point k-mesh for the density of states, spin-polarised): 54 s on 16 vCPUs (AMD EPYC)."]}}